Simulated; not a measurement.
{"formula": "Ba2CaAuO6", "space_group": "Fm-3m", "property": "plasma frequency and Fermi velocity", "method": {"name": "r²SCAN", "program": "The DFT code and BoltzTraP2 26.3.1", "known_error": "In our tests on 28 metals, its plasma frequencies missed the measured ones by 13% in the median and were mostly too high, most of all in the magnets Fe and FeSn, at 1.7 and 2.6 times the measured."}, "notes": ["BoltzTraP2 interpolated the bands from 145 irreducible k-points. The sums over the Fermi surface are at 300 K, without spin–orbit coupling. The plasma frequency is Drude's, unscreened. All electrons are taken to have one mean free path λ, which isn't calculated. Correlations that make electrons heavier are left out.", "These are the figures of the magnetic order that is given, and can change much with that order.", "The remaining notes are on the crystal's structure and ground state.", "Without a U, r²SCAN can turn an insulating oxide or halide with moments into a metal.", "r²SCAN can give a metal moments that are too large, or that the real one lacks, and can choose the wrong order."], "structure": {"cell": {"a": 8.414}, "sites": [["Ba", "8c", 0.25, 0.25, 0.25], ["Ca", "4a", 0, 0, 0], ["Au", "4b", 0.5, 0.5, 0.5], ["O", "24e", 0.2656, 0, 0]], "relaxed_in": "r²SCAN", "starting_structure": "a calculated one from the Alexandria database"}, "values": {"plasma_frequency_eV": 1.28, "rms_fermi_velocity_1e5_m_per_s": 1.03, "resistivity_times_mean_free_path_1e-16_ohm_m2": 32.8, "spin_polarisation_of_current_percent": -100}, "ground_state": {"method": "r²SCAN", "program": "dft", "energy_above_hull_meV_per_atom": 75, "magnetic_order": "ferromagnetic"}, "notes_on_the_results": {"notes": ["The mean plasma frequency is 0.01 eV for the majority spin and 1.28 eV for the minority spin, which add in squares. In these sums the two spins have 0.00 and 0.88 states per eV and atom. With one relaxation time, the current's spin polarisation is 100%, in favour of the minority spin."]}, "run_times": {"this_property": ["r²SCAN single point with band energies, 5 runs (10 atoms, 9×9×9 k-mesh, spin-polarised): from 8 s (bands at 56 k-points) to 14 s (bands at 29 k-points) on 16 vCPUs, summing to 55 s.", "BoltzTraP2, band interpolation and Boltzmann transport, 3 runs (10 atoms): from 5 s (12 bands, 56 irreducible k-points) to 7 s (14 bands, 145 irreducible k-points) on 4 vCPUs (Intel Xeon), summing to 18 s.", "Together these used 16 vCPU-minutes."]}}